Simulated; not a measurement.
{"formula": "Sc13Ag2", "space_group": "P-1", "property": "magnetic ground state among collinear orders", "method": {"name": "r²SCAN", "program": "dft", "known_error": "On metals with no moment on V to Ni or in an f shell in our tests, it told rightly whether a magnet has a net moment or is an antiferromagnet in 4 of 7, gave moments to 7 of 18 that have no magnetic order, and made weak magnets' moments several times too large. Its competing phases and elements may have used any of our builds. Put on one zero, their energies agreed within 0.13 meV per atom in nine of ten, but about one magnetic run in fifty ended in another state."}, "notes": ["The moments are spins alone, and a site's is that within a sphere whose radius is about 0.4 of its atom's shortest bond.", "A label such as Sc1 counts that element's sites, in the structure's order.", "r²SCAN can give a metal moments that are too large, or that the real one lacks, and can choose the wrong order."], "caution": "Some of these results are doubtful; see the notes after them.", "structure": {"cell": {"a": 6.144, "b": 8.097, "c": 7.939, "alpha": 66.16, "beta": 82.75, "gamma": 79.45}, "sites": [["Sc", "1a", 0, 0, 0], ["Sc", "2i", 0.1126, 0.7388, 0.4788], ["Sc", "2i", 0.1994, 0.1518, 0.2293], ["Sc", "2i", 0.2479, 0.577, 0.9488], ["Sc", "2i", 0.3142, 0.9694, 0.6594], ["Sc", "2i", 0.3787, 0.3888, 0.4083], ["Sc", "2i", 0.4957, 0.7903, 0.1464], ["Ag", "2i", 0.064, 0.3807, 0.7705]], "relaxed_in": "r²SCAN", "starting_structure": "a calculated one from the Alexandria database"}, "values": {"magnetic_order": "ferromagnetic", "kind_of_order_is_decided_in_this_method": false, "net_moment_μB_per_formula_unit": 6.76, "magnetisation_T": 0.22, "site_moments_μB": {"Sc1": 0.34, "Sc2": 0.36, "Sc3": 0.18, "Sc4": 0.31, "Sc5": 0.14, "Sc6": 0.42, "Sc7": 0.25, "Ag": 0.04}, "spin_polarisation_at_fermi_level_percent": -8, "list_of_orders": [{"order": "parallel spins", "energy_meV_per_magnetic_atom": 0}, {"order": "spins opposed in all of the Sc3–Sc6 pairs at 3.21 Å and none of the Sc6–Sc6 pairs at 3.35 Å (0.2 μB on only 69% of the Sc)", "energy_meV_per_magnetic_atom": 4.9}, {"order": "spins opposed in all of the Sc1–Sc5 pairs at 3.19 Å and all of the Sc3–Sc6 pairs at 3.21 Å (0.3 μB on only 54% of the Sc)", "energy_meV_per_magnetic_atom": 7.3}]}, "ground_state": {"method": "r²SCAN", "program": "dft", "energy_above_hull_meV_per_atom": 69}, "notes_on_the_results": {"notes": ["By their coarse meshes of k-points, the list's energies can be several meV off.", "The polarisation is averaged over about 0.1 eV, and is negative since it favours the minority spin.", "The magnetic order is undecided, since the lowest states are too close to rank with confidence. One of them has opposed spins and no net moment, and the values are for another.", "This is the lowest state found from 45 collinear starts. The list's distances and energies, per magnetic atom, are from rougher runs with fewer k-points, on the structure relaxed from parallel spins. With the two compared states relaxed and with the full k-points, the best other state lies 0.5 meV per magnetic atom higher. The list leaves out further states, from +7.6 up. The atoms that count as magnetic here are 69% of the Sc."]}}